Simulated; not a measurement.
{"title": "Ligand's swap with surface hydrogen, on Si(100)-(2×1), with one H on each dimer atom: GaMe₃ swaps Me for the hydrogen of Si–H", "sort": "ligand's swap with surface hydrogen", "process": "Steps of this sort occur in area-selective deposition. These molecules and this surface are one of many combinations that were calculated for comparison, and need not be a working process.", "equation": "Si–H* + GaMe₃ → Si–Me* + GaHMe₂", "notation": "A star marks what is bound to the surface. Me is methyl.", "surface": "Si(100)-(2×1), with one H on each dimer atom", "molecules": ["GaMe₃, trimethylgallium (TMGa)"], "series": [{"series": "on several surfaces: GaMe₃ swaps Me for the hydrogen of X–H", "what_changes": "the surface", "here": "Si(100)-(2×1), with one H on each dimer atom"}, {"series": "on Si(100)-(2×1), with one H on each dimer atom: MMe₃ swaps Me for the hydrogen of Si–H", "what_changes": "the central atom M", "here": "Ga"}, {"series": "on Si(100)-(2×1), with one H on each dimer atom: GaL₃ swaps L for the hydrogen of Si–H", "what_changes": "the ligand L", "here": "Me"}], "method": {"slab": "The slab was cut from the bulk crystal, with 7 atomic layers and an H-capped back. The lowest 2 layers and their H are held. The cell has r²SCAN+rVV10's own lattice constants. This is the flat monohydride, whereas a wafer that was last cleaned in HF is rougher and richer in H. For this record DFT relaxed all but the 32 held atoms of the slab's 80 (Si₅₆H₂₄), in a periodic cell of 10.87 by 10.87 Å at 90° (1.18 nm²) that is 27.5 Å high. Any DFT that went into making the slab beforehand, as for its lattice constants, was done in our DFT code, another plane-wave PAW code.", "dft": "Plane-wave PAW DFT in VASP 6.6.1, with a cutoff of 500 eV, a 2×2 mesh of k-points shifted from Γ by 0.5 and 0.5 of a step, Gaussian smearing of 0.01 eV and a dipole correction. Each gas is one molecule in a box, at the same cutoff. The PAW datasets are VASP's C_GW_new, Ga_d, H_GW and Si, whose projectors are applied in real space on slabs. Structures were converged on r²SCAN+rVV10's own forces, to 0.03 eV/Å unless a doubt says otherwise, by our optimiser, in which a learned potential only chooses the next point. Each energy is then a single point from a fresh start, with its total moment held at a whole number. Where a closed shell on a slab had orbitals that polarise easily, or a narrow gap, a start with opposed moments was tried too, and a triplet if that won, if the gap was narrow or, in r²SCAN+rVV10, if one atom had filled and empty levels close together. A molecule with a small gap was tried at other total moments. Other methods began from r²SCAN+rVV10's moments, and on a slab kept an open shell's total. The lowest state is given, and that search can miss a lower one. The values in HSE06-D3(BJ), rev-vdW-DF2 and RPBE are such single points on r²SCAN+rVV10's structures, and not those methods' own minima or saddles. RPBE has no dispersion term, so can put a state that dispersion binds, as it does a large adsorbed molecule, far too high. Short launches in RPBE start each run, seed its spins, and print the charges of r²SCAN+rVV10's orbitals, which they then hold still. Their energies and forces, of which VASP can warn, aren't used.", "search": "Paths were searched with the potential PET-MAD (PET-MAD-S 1.6, learned from r²SCAN without spin), with D3(BJ) added. From 2 choices of reacting atoms it relaxed 224 poses with the bonds half made, tried to climb from 32 of them to saddles, and drove the bonds from 20 other starts, and found 17 paths, repeats included. A second learned potential made 150 further searches for saddles and relaxed 200 poses of the adsorbed gas. The path that is given began as the second potential's proposal. 3 of the lowest paths were then tried in DFT. The record gives one that runs downhill from the gas if there is one, and otherwise the lowest, preferring those without side reactions. Each saddle has a negative curvature in DFT, and was followed down on both sides. A lower path, or another reaction altogether, may exist. Any barrier between the gas and the path's start wasn't searched for in DFT.", "clusters": "A value “on a cluster” is the slab's in HSE06-D3(BJ), plus the named method's less HSE06-D3(BJ)'s on C3H29GaSi11, which is cut from each structure around the reacting atoms, with H on its 16 cut bonds. A gas is its own cluster. Those runs are PySCF's, all-electron and scalar-relativistic (X2C), with density fitting and no counterpoise correction. The functionals are in x2c-TZVPPall with added diffuse functions, and the VV10 and rVV10 terms are evaluated on densities that were converged without them. Whatever the cluster leaves out, such as most of a molecule's binding by dispersion, stays the hybrid's. As a test of the cut, the change from r²SCAN+rVV10 to HSE06-D3(BJ) in the barrier differs by 0.01 eV between cluster and slab, or 1% of that value. In six other cases, ωB97M-V's values on a cluster lay a mean 0.07 eV (6%) from its values on the whole slab in our DFT code, mostly binding more, and 0.19 eV (25%) for one adsorption.", "zero_point_terms": "They are harmonic, from the vibrations of 19 atoms at and around the reacting bonds, with all the others held. Each is for r²SCAN+rVV10's own states, and needn't suit a method whose value is between others. DFT's are from central differences of 0.03 Å, which soften the turning of an X–H, so that a free H₂'s or HF's reads up to about 200i cm⁻¹. "}, "known_errors": ["This sort of step hasn't been checked against measurements. Where 17 of our saddles' energies from the gas were set against experiments, mostly for small molecules on silicon and metals, r²SCAN+rVV10 was off by 0.38 eV on average (70% of their mean size), and too low in 16. On the same structures the error was 0.30 eV (55%) in rev-vdW-DF2, 0.28 eV (51%) in RPBE. These checks, and any counts of repeated searches, are from calculations in our DFT code, another code. On our DFT code's structures for 81 cases, VASP's barriers and energies differed from that code's by a mean 0.016 eV in r²SCAN+rVV10 (1.4% of their mean size), by 0.009 eV or less in HSE06-D3(BJ) and RPBE (under 1%), and by 0.031 eV in rev-vdW-DF2 (3%). In the 38 quickest of 64 cases that were repeated whole, r²SCAN+rVV10's values differed by a median 0.013 eV (1%). But three of those searches ended with another path or site, and had values up to fourfold, or 1.5 eV, apart.", "In 97 random steps of this kind, searched with one potential, a second search with twice the tries found a path more than 0.1 eV lower, or one with no barrier, in 16, where barriers averaged 0.9 eV. Three slower ones hadn't ended, and neither search can find a mechanism that wasn't among its routes.", "In our DFT code, a finer k-mesh moved barriers and reaction energies by under 0.01 eV on average (under 1%), and by 0.17 eV at most.", "Energies are electronic ones, extrapolated to no smearing, with no zero-point, thermal or entropy terms and no spin–orbit coupling. They hold for this slab and coverage, and the slab's size wasn't varied for this case."], "reacting_bonds": {"site_and_mechanism": "at a SiH bonded to three Si", "bonds_to_form": ["Si55–C86", "Ga81–H79"], "bonds_to_break": ["Si55–H79"], "bonds_free_to_break_or_stay": ["Ga81–C86"]}, "outcome": "One saddle was found on the path.", "values": [{"quantity": "barrier", "definition": "The energy of the saddle less that of the path's start.", "eV": {"r²SCAN+rVV10": 1.1, "HSE06-D3(BJ)": 1.12, "rev-vdW-DF2": 1.06, "RPBE": 1.44, "ωB97M-V on a cluster": 1.23}, "agreement": "The slab's 3 methods with dispersion span 0.06 eV, or 5% of r²SCAN+rVV10's value.", "zero_point_term_to_add_eV": {"r²SCAN+rVV10": 0.04}}, {"quantity": "saddle's energy from the gas", "definition": "The energy of the saddle less that of the reactants apart. It's negative where the saddle lies below the gas's level.", "eV": {"r²SCAN+rVV10": 0.64, "HSE06-D3(BJ)": 0.57, "rev-vdW-DF2": 0.62, "RPBE": 1.7, "ωB97M-V on a cluster": 0.75}, "agreement": "The slab's 3 methods with dispersion agree on the sign, and span 0.07 eV, or 11% of r²SCAN+rVV10's value. RPBE, without dispersion, has the same sign as r²SCAN+rVV10.", "zero_point_term_to_add_eV": {"r²SCAN+rVV10": 0.06}}, {"quantity": "reverse barrier", "definition": "The energy of the saddle less that of the path's end.", "eV": {"r²SCAN+rVV10": 1.16, "HSE06-D3(BJ)": 1.23, "rev-vdW-DF2": 1.11, "RPBE": 1.12, "ωB97M-V on a cluster": 1.35}, "agreement": "The slab's 3 methods with dispersion span 0.12 eV, or 10% of r²SCAN+rVV10's value.", "zero_point_term_to_add_eV": {"r²SCAN+rVV10": -0.01}}, {"quantity": "largest rise", "definition": "Each method's own largest rise from one state to a later one, between the reactants and the products, among the states that it calculated. In r²SCAN+rVV10 it's from the path's start to the saddle.", "eV": {"r²SCAN+rVV10": 1.1, "HSE06-D3(BJ)": 1.12, "rev-vdW-DF2": 1.06, "RPBE": 1.7, "ωB97M-V on a cluster": 1.23}, "agreement": "The slab's 3 methods with dispersion span 0.06 eV, or 5% of r²SCAN+rVV10's value.", "zero_point_term_to_add_eV": {"r²SCAN+rVV10": 0.04}}, {"quantity": "adsorption energy", "definition": "The energy of the path's start less that of the reactants apart. It's negative where the gas binds, before it reacts. Only places near the reacting sites were searched.", "eV": {"r²SCAN+rVV10": -0.46, "HSE06-D3(BJ)": -0.55, "rev-vdW-DF2": -0.45, "RPBE": 0.26, "ωB97M-V on a cluster": -0.48}, "agreement": "The slab's 3 methods with dispersion agree on the sign, and span 0.10 eV, or 22% of r²SCAN+rVV10's value. RPBE, without dispersion, has the opposite sign to r²SCAN+rVV10.", "zero_point_term_to_add_eV": {"r²SCAN+rVV10": 0.02}}, {"quantity": "reaction energy", "definition": "The energy of the products apart less that of the reactants apart. It's negative where the step releases energy. The surface after was relaxed from this path's end, and may not be in its lowest form.", "eV": {"r²SCAN+rVV10": -0.08, "HSE06-D3(BJ)": -0.11, "rev-vdW-DF2": -0.11, "RPBE": 0.01, "ωB97M-V on a cluster": -0.1}, "agreement": "The slab's 3 methods with dispersion agree on the sign, and span 0.03 eV.", "zero_point_term_to_add_eV": {"r²SCAN+rVV10": 0.0}}, {"quantity": "reaction energy to the lowest product found", "definition": "The same equation's energy, to the lowest product of a separate search over sites and conformers, which a learned potential proposed and DFT relaxed. No path to that product was calculated. This case's series take this value. Its route or site, before it relaxed: at a SiH bonded to three Si. In it Si55 is bonded to C86, Si47, Si42 and Si54; C86 is bonded to H89, H87, H88 and Si55.", "eV": {"r²SCAN+rVV10": -0.14, "HSE06-D3(BJ)": -0.18, "rev-vdW-DF2": -0.17, "RPBE": -0.03}, "agreement": "The slab's 3 methods with dispersion agree on the sign, and span 0.04 eV, or 29% of r²SCAN+rVV10's value."}, {"quantity": "reaction energy before anything leaves", "definition": "The energy of the path's end less that of the reactants apart.", "eV": {"r²SCAN+rVV10": -0.52, "HSE06-D3(BJ)": -0.66, "rev-vdW-DF2": -0.49, "RPBE": 0.58, "ωB97M-V on a cluster": -0.61}, "agreement": "The slab's 3 methods with dispersion agree on the sign, and span 0.17 eV, or 33% of r²SCAN+rVV10's value. RPBE, without dispersion, has the opposite sign to r²SCAN+rVV10.", "zero_point_term_to_add_eV": {"r²SCAN+rVV10": 0.07}}, {"quantity": "desorption energy of what leaves", "definition": "The energy of the products apart less that of the path's end. It includes the surface's relaxation afterwards, and no barrier to it was searched for.", "eV": {"r²SCAN+rVV10": 0.44, "HSE06-D3(BJ)": 0.55, "rev-vdW-DF2": 0.38, "RPBE": -0.57, "ωB97M-V on a cluster": 0.51}, "agreement": "The slab's 3 methods with dispersion agree on the sign, and span 0.17 eV, or 39% of r²SCAN+rVV10's value. RPBE, without dispersion, has the opposite sign to r²SCAN+rVV10.", "zero_point_term_to_add_eV": {"r²SCAN+rVV10": -0.07}}], "rate_constants": {"about": "log₁₀ of rates in s⁻¹ over one saddle at one site, by harmonic transition-state theory. Each takes its method's energies, and r²SCAN+rVV10's quantum vibrations of the atoms that the zero-point terms cover, with those under 50 cm⁻¹ raised to that. The spread is that of the methods with dispersion. It isn't the whole error, since tunnelling, other paths, anharmonic motion and the other atoms' entropy are left out. None is given where a barrier is too low for the theory, or from a molecule that the method binds by under 3kT. They haven't been checked against measurements, and aren't rates of growth or etching.", "tables": [{"of": "From the gas over the saddle. It's for a free site and an ideal gas at 1 Torr, and holds while adsorbed molecules mostly desorb again. None is given where they would mostly fill the site.", "rates": [{"celsius": 100, "log10_per_second": {"r²SCAN+rVV10": -9.7, "HSE06-D3(BJ)": -8.7, "rev-vdW-DF2": -9.4, "RPBE": -24.0, "ωB97M-V on a cluster": -11.1}, "spread_in_decades": 2.4}, {"celsius": 200, "log10_per_second": {"r²SCAN+rVV10": -7.6, "HSE06-D3(BJ)": -6.9, "rev-vdW-DF2": -7.4, "RPBE": -19.0, "ωB97M-V on a cluster": -8.8}, "spread_in_decades": 1.9}, {"celsius": 300, "log10_per_second": {"r²SCAN+rVV10": -6.3, "HSE06-D3(BJ)": -5.7, "rev-vdW-DF2": -6.1, "RPBE": -15.6, "ωB97M-V on a cluster": -7.2}, "spread_in_decades": 1.5}, {"celsius": 400, "log10_per_second": {"r²SCAN+rVV10": -5.3, "HSE06-D3(BJ)": -4.8, "rev-vdW-DF2": -5.2, "RPBE": -13.3, "ωB97M-V on a cluster": -6.1}, "spread_in_decades": 1.3}]}, {"of": "From the path's start over the saddle. The molecule can desorb instead, so this doesn't rank gases by how readily they react.", "rates": [{"celsius": 100, "log10_per_second": {"r²SCAN+rVV10": -3.8, "HSE06-D3(BJ)": -4.1, "rev-vdW-DF2": -3.4, "RPBE": null, "ωB97M-V on a cluster": -5.6}, "spread_in_decades": 2.2}, {"celsius": 200, "log10_per_second": {"r²SCAN+rVV10": -0.6, "HSE06-D3(BJ)": -0.9, "rev-vdW-DF2": -0.3, "RPBE": null, "ωB97M-V on a cluster": -2.0}, "spread_in_decades": 1.7}, {"celsius": 300, "log10_per_second": {"r²SCAN+rVV10": 1.4, "HSE06-D3(BJ)": 1.2, "rev-vdW-DF2": 1.7, "RPBE": null, "ωB97M-V on a cluster": 0.3}, "spread_in_decades": 1.4}, {"celsius": 400, "log10_per_second": {"r²SCAN+rVV10": 2.8, "HSE06-D3(BJ)": 2.7, "rev-vdW-DF2": 3.1, "RPBE": null, "ωB97M-V on a cluster": 1.9}, "spread_in_decades": 1.2}]}, {"of": "Backwards from the path's end over the saddle. The molecule can desorb instead, so this doesn't rank gases by how readily they react.", "rates": [{"celsius": 100, "log10_per_second": {"r²SCAN+rVV10": -3.2, "HSE06-D3(BJ)": -4.1, "rev-vdW-DF2": -2.5, "RPBE": null, "ωB97M-V on a cluster": -5.8}, "spread_in_decades": 3.3}, {"celsius": 200, "log10_per_second": {"r²SCAN+rVV10": 0.1, "HSE06-D3(BJ)": -0.6, "rev-vdW-DF2": 0.6, "RPBE": null, "ωB97M-V on a cluster": -1.9}, "spread_in_decades": 2.5}, {"celsius": 300, "log10_per_second": {"r²SCAN+rVV10": 2.2, "HSE06-D3(BJ)": 1.6, "rev-vdW-DF2": 2.7, "RPBE": null, "ωB97M-V on a cluster": 0.6}, "spread_in_decades": 2.1}, {"celsius": 400, "log10_per_second": {"r²SCAN+rVV10": 3.7, "HSE06-D3(BJ)": 3.2, "rev-vdW-DF2": 4.1, "RPBE": null, "ωB97M-V on a cluster": 2.3}, "spread_in_decades": 1.8}]}]}, "notes": ["HSE06-D3(BJ)'s exact exchange is on VASP's coarser grid (PRECFOCK = Fast). "], "states": {"about": "All of these are r²SCAN+rVV10's, unless a key names another method. An atom's number is its place in the cell, and a bonded neighbour is any atom within about 1.3 times the sum of the covalent radii, which at a saddle can be a mere contact. Energies count from the surface before the step, with any arriving gas far away. An imaginary wavenumber is from DFT's curvature along a direction that the optimiser's model gave, so its size is roughly a lower limit. Stiff vibrations are the harmonic ones above 1300 cm⁻¹, of the atoms around the reacting bonds alone. A slab's gap and edges are those of the whole thin slab at its k-points, surface states and underside included, so they aren't the material's own. Those points omit Γ, so they can overstate even the slab's gap, and serve only to compare states. Where a molecule has no bound empty level, its LUMO is a state of its box. The dipole is the whole cell's, and is positive where its positive end is on top. Bader's charges are left out where their basins were doubtful, and on a slab with covalent bonds between like atoms, where their signs can mislead. Hirshfeld's are on another scale, and are usually several times smaller. ", "in_order": [{"state": "the surface before the step", "is": "a minimum", "lengths_Å": {"Si55–H79": 1.49}, "stiff_vibrations_per_cm": [2153, 2160], "bonded_neighbours_Å": {"Si55": "H79 1.49, Si47 2.35, Si42 2.36, Si54 2.41", "H79": "Si55 1.49"}, "hirshfeld_charges_e": {"Si55": 0.07, "H79": -0.07}, "gap_eV": {"r²SCAN+rVV10": 1.69, "HSE06-D3(BJ)": 2.12}, "band_edges_from_the_vacuum_eV": {"r²SCAN+rVV10": {"highest_filled": -5.25, "lowest_empty": -3.56}, "HSE06-D3(BJ)": {"highest_filled": -5.5, "lowest_empty": -3.38}}, "dipole_e_Å": 0.04}, {"state": "the arriving gas", "is": "a molecule of GaC₃H₉", "lengths_Å": {"Ga81–C86": 1.96}, "bonded_neighbours_Å": {"Ga81": "C82 1.96, C90 1.96, C86 1.96", "C86": "H88 1.09, H89 1.09, H87 1.10, Ga81 1.96"}, "hirshfeld_charges_e": {"Ga81": 0.48, "C86": -0.25}, "homo_lumo_gap_eV": {"r²SCAN+rVV10": 5.4, "HSE06-D3(BJ)": 6.14}}, {"state": "the path's start", "is": "a minimum", "energy_eV": -0.46, "lengths_Å": {"Si55–C86": 3.96, "Ga81–H79": 2.09, "Si55–H79": 1.5, "Ga81–C86": 1.97}, "bonded_neighbours_Å": {"Si55": "H79 1.50, Si42 2.35, Si47 2.35, Si54 2.40", "H79": "Si55 1.50", "Ga81": "C86 1.97, C82 1.97, C90 1.98", "C86": "H87 1.09, H89 1.09, H88 1.10, Ga81 1.97"}, "hirshfeld_charges_e": {"Si55": 0.09, "H79": -0.07, "Ga81": 0.41, "C86": -0.25}, "gap_eV": {"r²SCAN+rVV10": 1.69, "HSE06-D3(BJ)": 2.12}, "dipole_e_Å": -0.06}, {"state": "the saddle", "is": "a saddle", "energy_eV": 0.64, "lengths_Å": {"Si55–C86": 2.42, "Ga81–H79": 1.69, "Si55–H79": 1.68, "Ga81–C86": 2.13}, "angles_deg": {"H79–Si55–C86": 86, "Ga81–C86–Si55": 72, "Si55–H79–Ga81": 106, "C86–Ga81–H79": 96}, "bonded_neighbours_Å": {"Si55": "H79 1.68, Si47 2.36, Si42 2.38, Si54 2.52, C86 2.42, Ga81 2.69", "H79": "Si55 1.68, Ga81 1.69", "Ga81": "H79 1.69, C82 1.96, C90 1.96, C86 2.13, Si55 2.69", "C86": "H87 1.09, H89 1.09, H88 1.11, Ga81 2.13, Si55 2.42"}, "hirshfeld_charges_e": {"Si55": 0.13, "H79": -0.09, "Ga81": 0.35, "C86": -0.2}, "gap_eV": {"r²SCAN+rVV10": 1.66, "HSE06-D3(BJ)": 2.09}, "dipole_e_Å": 0.21}, {"state": "the path's end", "is": "a minimum", "energy_eV": -0.52, "lengths_Å": {"Si55–C86": 1.9, "Ga81–H79": 1.58, "Si55–H79": 2.77, "Ga81–C86": 2.98}, "bonded_neighbours_Å": {"Si55": "C86 1.90, Si47 2.37, Si42 2.37, Si54 2.40", "H79": "Ga81 1.58", "Ga81": "H79 1.58, H76 1.95, C82 1.97, C90 1.97, Si52 3.02", "C86": "H87 1.09, H89 1.09, H88 1.09, Si55 1.90"}, "hirshfeld_charges_e": {"Si55": 0.12, "H79": -0.13, "Ga81": 0.33, "C86": -0.2}, "gap_eV": {"r²SCAN+rVV10": 1.67, "HSE06-D3(BJ)": 2.1}, "dipole_e_Å": 0.12, "other_bonds_since_the_reactants": "Si52–Ga81 and H76–Ga81 formed"}, {"state": "the surface after the step", "is": "a minimum", "lengths_Å": {"Si55–C86": 1.9}, "stiff_vibrations_per_cm": [1439, 1442, 2142, 3023, 3108, 3112], "bonded_neighbours_Å": {"Si55": "C86 1.90, Si47 2.36, Si42 2.36, Si54 2.42", "C86": "H89 1.09, H88 1.09, H87 1.09, Si55 1.90"}, "hirshfeld_charges_e": {"Si55": 0.12, "C86": -0.2}, "gap_eV": {"r²SCAN+rVV10": 1.68, "HSE06-D3(BJ)": 2.11}, "band_edges_from_the_vacuum_eV": {"r²SCAN+rVV10": {"highest_filled": -5.08, "lowest_empty": -3.4}, "HSE06-D3(BJ)": {"highest_filled": -5.34, "lowest_empty": -3.23}}, "dipole_e_Å": 0.15}, {"state": "the leaving gas", "is": "a molecule of GaC₂H₇", "lengths_Å": {"Ga81–H79": 1.56}, "bonded_neighbours_Å": {"H79": "Ga81 1.56", "Ga81": "H79 1.56, C82 1.96, C90 1.96"}, "hirshfeld_charges_e": {"H79": -0.14, "Ga81": 0.45}, "homo_lumo_gap_eV": {"r²SCAN+rVV10": 5.22, "HSE06-D3(BJ)": 5.94}}]}, "structures": {"about": "Positions in Å of the reacting groups and the atoms that hold them, with the vacuum along +z. The slab is periodic in its plane, so two bonded atoms may be printed a cell apart. The minima and saddles are r²SCAN+rVV10's.", "the path's start": "Si42 6.86 9.43 13.70; Si47 9.60 12.17 13.73; Si52 4.92 14.10 14.94; Si54 10.37 8.65 14.94; Si55 8.67 10.35 14.89; H76 5.28 13.71 16.34; H79 8.22 10.68 16.28; Ga81 8.47 11.68 18.10; C82 6.90 10.66 18.71; H83 6.00 10.92 18.14; H84 6.70 10.89 19.76; H85 7.07 9.58 18.64; C86 10.29 10.99 18.44; H87 10.29 9.91 18.62; H88 10.70 11.48 19.33; H89 10.97 11.20 17.61; C90 8.24 13.53 17.46; H91 8.15 13.55 16.36; H92 7.32 13.98 17.86; H93 9.08 14.17 17.72", "the saddle": "Si42 6.89 9.43 13.70; Si47 9.60 12.16 13.72; Si52 4.92 14.10 14.94; Si54 10.34 8.67 14.94; Si55 8.58 10.48 15.01; H76 5.26 13.72 16.34; H79 7.33 11.52 15.46; Ga81 7.53 11.79 17.12; C82 6.03 10.88 17.99; H83 5.09 11.38 17.76; H84 6.17 10.89 19.08; H85 5.96 9.84 17.67; C86 9.23 10.53 17.34; H87 9.11 9.45 17.46; H88 9.20 10.95 18.36; H89 10.24 10.75 16.98; C90 8.17 13.63 17.33; H91 8.59 14.02 16.40; H92 7.35 14.29 17.63; H93 8.95 13.67 18.09", "the path's end": "Si42 6.91 9.45 13.76; Si47 9.58 12.12 13.77; Si52 4.86 14.16 14.86; Si54 10.42 8.60 14.87; Si55 8.73 10.30 15.02; H76 5.10 13.92 16.35; H79 6.76 12.19 15.45; Ga81 6.40 12.60 16.94; C82 5.12 11.48 17.93; H83 4.24 12.05 18.21; H84 5.59 11.12 18.85; H85 4.79 10.61 17.35; C86 8.52 10.50 16.90; H87 9.21 9.84 17.42; H88 7.51 10.24 17.22; H89 8.75 11.52 17.22; C90 7.59 13.87 17.85; H91 8.44 14.16 17.24; H92 7.05 14.79 18.12; H93 7.95 13.42 18.78"}, "run_times": ["search for the step's paths with the learned potential PET-MAD and D3(BJ) (93 atoms): 2,302 s on 16 vCPUs (AMD EPYC).", "first guesses at the step's saddles with the learned potential PET-MAD and D3(BJ) (93 atoms): 400 s on 16 vCPUs (AMD EPYC).", "searches for saddles and their ends with a learned potential, and not DFT, 3 runs (93 atoms): 30 to 98 s each on one shared H100.", "relaxations with a learned potential, and not DFT, 2 runs (83 to 93 atoms): 12 to 20 s each on one shared H100.", "checks of the proposed structures with the learned potential PET-MAD and D3(BJ), 2 runs (93 atoms): 24 to 118 s each on 8 vCPUs (AMD EPYC, Intel Xeon).", "search for the lowest product with the learned potential PET-MAD and D3(BJ) (93 atoms): 431 s on 16 vCPUs (AMD EPYC).", "single points of a molecule or a capped cluster in HSE06-D3(BJ), ωB97M-V, r²SCAN+rVV10, in a triple-zeta basis, in PySCF, 5 runs (31 to 44 atoms): 259 to 1,367 s each on 16 vCPUs (AMD EPYC, Intel Xeon).", "single points of a molecule or a capped cluster in HSE06-D3(BJ), ωB97M-V, r²SCAN+rVV10, in a triple-zeta basis, in PySCF, 2 runs (10 to 13 atoms): 31 to 58 s each on 8 vCPUs (Intel Xeon)."]}